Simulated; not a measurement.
{"formula": "AgGa2AsSe2", "space_group": "I-4m2", "property": "point defect", "of": {"defect": "interstitial H"}, "method": {"name": "HSE06 supercell at one k-point, with the atoms held where r²SCAN+rVV10 left them after a search in PBEsol, and corrected for its size", "program": "VASP 6.6.1, with our DFT code for the band gap and the permittivities, and pydefect 0.10.1 for the correction", "known_error": "Hydrogen's levels were 0.09 eV from measured ones on average in eight semiconductors."}, "notes": ["Charges from +1 to −1 were calculated, in a supercell of 54 atoms whose images lie 11.9 Å apart. There, at one mean-value k-point, away from Γ, VASP relaxed twelve defect structures with PBEsol, and then, with r²SCAN+rVV10, the best at each charge that the defect held. A relaxation stops, often at its first step in the second functional, once it is predicted to gain under 4 meV more in the first or 8 meV in the second, and that gain is counted. One that runs out of steps may have up to 50 meV left. The size correction (after Kumagai and Oba) uses a static permittivity of 9.8 to 11.4 by axis, from our DFT code's perturbation theory with r²SCAN. That functional gives this crystal a direct gap of only 0.40 eV, so the permittivity is a rough one, from a coarse k-mesh that avoids the points of high symmetry.", "Only its likeliest places were calculated, so a lower one may have been missed. Only the nearest neighbours are listed, so longer bonds may be left out.", "A shallow level's depth isn't the hybrid's own, since the model takes its mass and permittivity from the study in r²SCAN.", "The remaining notes are on the crystal's structure and ground state.", "r²SCAN+rVV10 puts Cu's and Ag's filled d levels too high, so such a compound's gap is typically 0.6 to 1.1 eV too narrow, and can close."], "structure": {"cell": {"a": 3.963, "c": 18.236}, "sites": [["Ag", "2a", 0, 0, 0], ["Ga", "4e", 0, 0, 0.3273], ["As", "2c", 0, 0.5, 0.25], ["Se", "4f", 0, 0.5, 0.5946]], "relaxed_in": "r²SCAN+rVV10", "starting_structure": "a calculated one, made by putting other elements into a structure from the Materials Project or the Crystallography Open Database and relaxing it with the learned potential PET-OMat"}, "values": {"host_band_gap_eV": 0.92, "stable_charges": [1, 0], "transition_levels": [{"charges": "+1/0", "above_valence_band_eV": 0.9, "below_conduction_band_eV": 0.01, "kind": "shallow donor"}]}, "ground_state": {"method": "r²SCAN+rVV10", "program": "our DFT code", "energy_above_hull_meV_per_atom": 24, "magnetic_order": "none"}, "notes_on_the_results": {"notes": ["VASP then ran HSE06 on two of the defect's structures and on the perfect cell, with the atoms held. Those are the states that were stable in r²SCAN or might become so, and the hybrid hasn't tested any other charge. The valence-band top is the perfect cell's highest level, moved by r²SCAN's step from its k-point to the true top, and the gap of 0.9 eV is HSE06's by our DFT code.", "As the Fermi level rises through the gap, the defect's charge goes from +1 to 0. (+1/0) is shallow: no deeper state of its electron was found, and a hydrogen-like model with a calculated band mass of 0.095 free-electron masses binds it by roughly 0.011 eV. No negative state was found to be stable in the gap (though the crossing (+1/−1) lies only 0.14 eV inside the conduction band).", "Counting from the valence-band top, the study from r²SCAN+rVV10's energies, in the same gap, has (+1/−1) at 0.88 eV.", "At a charge of +1, it has 1 Se at 1.51 Å."]}, "run_times": {"this_property": ["Our DFT code, r²SCAN single point, 2 runs (6 atoms): 11 s (256 k-points) and 16 s (64 k-points) on 4 vCPUs.", "Our DFT code, r²SCAN single point with band energies, 4 runs (6 atoms): from 9 s (243 k-points, bands at 3 k-points) to 15 s (243 k-points, bands at 87 k-points) on 4 vCPUs, summing to 43 s.", "Our DFT code, HSE06 single point, 2 runs (6 atoms, 147 k-points): 32 to 40 s each on 16 vCPUs (AMD EPYC).", "Our DFT code, r²SCAN DFPT permittivity and Born charges with their ground state (6 atoms, 64 k-points): 4.3 min on 4 vCPUs (AMD EPYC).", "Our DFT code, r²SCAN DFPT Γ-point phonons with their ground state (6 atoms, 64 k-points): 12 min on 4 vCPUs (AMD EPYC).", "pydefect, finite-size charge corrections, 14 runs: 2 to 4 s each on 4 vCPUs (AMD EPYC), summing to 42 s.", "Its runs, timed or not, include those on the perfect crystal, and the semilocal search for the defect's structures."]}}